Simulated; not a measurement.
{"formula": "Na2AgTiF8", "space_group": "Cmmm", "property": "relaxed structure and formation energy", "method": {"name": "r²SCAN", "program": "dft", "known_error": "On oxides and halides in our tests, it missed measured formation enthalpies by 0.07 eV per atom and volumes by 1% on average. Its competing phases and elements may have used any of our builds. Put on one zero, their energies agreed within 0.13 meV per atom in nine of ten, but about one magnetic run in fifty ended in another state."}, "notes": ["A learned potential took the relaxation's first steps, and DFT finished it. No distortion of lower symmetry was looked for, except any that an order of spins or orbitals brings, so the crystal may be unstable against one.", "The hull is built from a list of measured and predicted phases of these elements, in the same method. Most of those were relaxed by a learned potential and then loosely by DFT, which in a few left the potential's cell as it was.", "In our tests the cohesive energies of 22 transition metals missed by 0.4 eV per atom on average, and a compound carries its elements' errors in proportion.", "A label such as F1 counts that element's sites, in the structure's order.", "The formation energy is relative to bcc Na, fcc Ag, ω-Ti (lower in r²SCAN than its usual form) and F₂ molecules.", "Our list of phases has no other structure of this formula, so none was compared.", "Its gap is called direct or indirect in the zone of the magnetic cell, which is twice as large as the crystal's primitive cell and folds its bands.", "r²SCAN can choose the wrong magnetic order, or give one to a crystal that really has none."], "caution": "Some of these results are doubtful; see the notes after them.", "structure": {"cell": {"a": 6.825, "b": 7.115, "c": 6.854}, "sites": [["Na", "4k", 0, 0, 0.2531], ["Ag", "2b", 0.5, 0, 0], ["Ti", "2c", 0.5, 0, 0.5], ["F", "4g", 0.2072, 0, 0], ["F", "4h", 0.2273, 0, 0.5], ["F", "8n", 0, 0.319, 0.2994]], "relaxed_in": "r²SCAN", "before_relaxation": {"source": "a calculated one from the Alexandria database", "space_group": "Cmmm", "cell": {"a": 6.947, "b": 7.289, "c": 6.978}, "sites": [["Na", "4k", 0, 0, 0.2541], ["Ag", "2b", 0.5, 0, 0], ["Ti", "2c", 0.5, 0, 0.5], ["F", "4g", 0.2073, 0, 0], ["F", "4h", 0.2291, 0, 0.5], ["F", "8n", 0, 0.3207, 0.3012]]}}, "values": {"formation_energy_eV_per_atom": -2.895, "energy_above_hull_meV_per_atom": 37, "cohesive_energy_eV_per_atom": 4.29, "band_gap_eV": 1.28, "gap_is_direct": false, "least_direct_gap_eV": 1.33, "density_g_per_cm3": 3.53, "volume_Å3_per_atom": 13.87, "magnetic_order": "antiferromagnetic", "kind_of_order_is_decided_in_this_method": true, "net_moment_μB_per_formula_unit": 0.0, "dimensions_of_bonding": 3, "is_polar": false, "nearest_neighbours_Å": {"Ti–F": 1.86, "Ag–F": 2.0, "Na–F": 2.24}, "neighbours": {"Na": "6 F (2 at 2.24, 2 at 2.29 and 2 at 2.30 Å) [NaF₆ octahedron, angles 78 to 98°]", "Ag": "6 F (2 at 2.00 and 4 at 2.42 Å, the nearest two 180° apart)", "Ti": "6 F (2 at 1.86 and 4 at 1.88 Å) [TiF₆ octahedron, angles 86 to 94°]", "F1": "1 Ag at 2.00 Å and 2 Na at 2.24 Å", "F2": "1 Ti at 1.86 Å and 2 Na at 2.30 Å", "F3": "1 Ti at 1.88 Å, 1 Na at 2.29 Å and 1 Ag at 2.42 Å"}, "shortest_distances_of_other_pairs_Å": {"Na–Na": 3.38, "Ag–Ti": 3.43, "Na–Ti": 3.81, "Na–Ag": 3.83}, "lowest_mixture_of_other_formulas": [{"formula": "Na2TiF6", "space_group": "P321", "share_of_atoms": 0.75, "formation_energy_eV_per_atom": -3.466, "structure_is_from": "the Materials Project"}, {"formula": "AgF2", "space_group": "Pbca", "share_of_atoms": 0.25, "formation_energy_eV_per_atom": -1.328, "structure_is_from": "the Materials Project"}], "energy_above_that_mixture_meV_per_atom": 37}, "notes_on_the_results": {"notes": ["Through its 6 F, Na shares edges with 2 Na, and corners with 4 Ag and 4 Ti. Through its 6 F, Ag shares edges with 2 Ti, and corners with 8 Na. Through its 6 F, Ti shares edges with 2 Ag, and corners with 8 Na.", "Without a U, the gap in r²SCAN of a compound with moments on an open d shell can be several times too narrow."]}, "run_times": {"relaxation_and_ground_state": ["The learned potential PET-MAD, first guess at the structure, which DFT may not use (12 atoms): 18 s on 4 vCPUs (AMD EPYC).", "r²SCAN single point, 11 runs: from 8 s (12 atoms, 72 k-points, light settings) to 40 s (12 atoms, 256 k-points, spin-polarised) on 4 vCPUs (Intel Xeon), summing to 4.4 min.", "r²SCAN single point (24 atoms, 128 k-points, spin-polarised): 29 s on 16 vCPUs (Intel Xeon).", "r²SCAN relaxation (12 atoms, 108 k-points, spin-polarised, 6 steps): 13 s on 16 vCPUs (Intel Xeon).", "r²SCAN single point with band energies, 2 runs (24 atoms, 128 k-points, spin-polarised): 37 s (bands at 64 k-points) and 39 s (bands at 66 k-points) on 16 vCPUs (Intel Xeon).", "Together these used 50 vCPU-minutes."]}}